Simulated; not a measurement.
{"formula": "Sc2MgAl", "space_group": "P4/mmm", "property": "relaxed structure and formation energy", "method": {"name": "r²SCAN", "program": "dft", "known_error": "On alloys and other crystals with few anions or none in our tests, it missed measured formation enthalpies by 0.05 eV per atom and volumes by 1.5% on average. Its competing phases and elements may have used any of our builds. Put on one zero, their energies agreed within 0.13 meV per atom in nine of ten, but about one magnetic run in fifty ended in another state."}, "notes": ["DFT took every step of the relaxation. No distortion of lower symmetry was looked for, except any that an order of spins or orbitals brings, so the crystal may be unstable against one.", "The hull is built from a list of measured and predicted phases of these elements, in the same method. Most of those were relaxed by a learned potential and then loosely by DFT, which in a few left the potential's cell as it was.", "In our tests the cohesive energies of 22 transition metals missed by 0.4 eV per atom on average, and a compound carries its elements' errors in proportion.", "The states at the Fermi level are averaged over about 0.1 eV.", "The formation energy is relative to hcp Sc (ferromagnetic in r²SCAN, unlike the real metal; the moments lower that metal by about 40 meV per Sc atom), hcp Mg and fcc Al."], "caution": "Some of these results are doubtful; see the notes after them.", "structure": {"cell": {"a": 3.156, "c": 8.563}, "sites": [["Sc", "2g", 0, 0, 0.2737], ["Mg", "1c", 0.5, 0.5, 0], ["Al", "1d", 0.5, 0.5, 0.5]], "relaxed_in": "r²SCAN", "before_relaxation": {"source": "a calculated one from the Open Quantum Materials Database", "space_group": "P4/mmm", "cell": {"a": 3.173, "c": 8.423}, "sites": [["Sc", "2g", 0, 0, 0.2737], ["Mg", "1c", 0.5, 0.5, 0], ["Al", "1d", 0.5, 0.5, 0.5]]}}, "values": {"formation_energy_eV_per_atom": -0.263, "energy_above_hull_meV_per_atom": 37, "cohesive_energy_eV_per_atom": 3.6, "band_gap_eV": 0.0, "states_at_fermi_level_per_eV_per_atom": 0.5, "unenhanced_sommerfeld_coefficient_mJ_per_K2_per_mol_of_atoms": 1.19, "density_g_per_cm3": 2.75, "volume_Å3_per_atom": 21.32, "magnetic_order": "antiferromagnetic", "kind_of_order_is_decided_in_this_method": false, "net_moment_μB_per_formula_unit": 0.0, "dimensions_of_bonding": 3, "is_polar": false, "nearest_neighbours_Å": {"Sc–Al": 2.96, "Mg–Mg": 3.16}, "neighbours": {"Sc": "4 Al at 2.96 Å, 4 Sc at 3.16 Å and 4 Mg at 3.24 Å [cuboctahedron]", "Mg": "4 Mg at 3.16 Å and 8 Sc at 3.24 Å [cuboctahedron]", "Al": "8 Sc at 2.96 Å and 4 Al at 3.16 Å [cuboctahedron]"}, "lowest_mixture_of_other_formulas": [{"formula": "Sc3MgAl2", "space_group": "P-3m1", "share_of_atoms": 0.6, "formation_energy_eV_per_atom": -0.37, "structure_is_from": "our own calculations"}, {"formula": "Sc4Mg3Al", "space_group": "P4/mmm", "share_of_atoms": 0.4, "formation_energy_eV_per_atom": -0.163, "structure_is_by_analogy": true}], "energy_above_that_mixture_meV_per_atom": 24, "lower_form_from_a_second_start": {"space_group": "P4/mmm", "cell": {"a": 3.463, "c": 7.032}, "sites": [["Sc", "2g", 0, 0, 0.2636], ["Mg", "1c", 0.5, 0.5, 0], ["Al", "1d", 0.5, 0.5, 0.5]]}}, "notes_on_the_results": {"notes": ["A second start reached a lower form with another magnetic state, so the kind of order isn't decided.", "Started from a learned potential's guess instead, DFT relaxes the crystal into another form, with space group P4/mmm and 21.08 Å³ per atom, which is 10 meV per atom lower. That form has no moments.", "Neighbours in that form: Sc has 4 Al at 2.96 Å, 4 Mg at 3.07 Å and 5 Sc (1 at 3.32 and 4 at 3.46 Å). Mg has 8 Sc at 3.07 Å, 4 Mg at 3.46 Å and 2 Al at 3.52 Å. Al has 8 Sc at 2.96 Å, 4 Al at 3.46 Å and 2 Mg at 3.52 Å.", "The other values and the later notes are of the crystal, and not of that form.", "The crystal lies 37 meV per atom above another structure of this formula, one from the Materials Project in space group Fm-3m. That structure has a formation energy of −0.300 eV per atom and 20.8 Å³ per atom, and is listed with 4 atoms in its primitive cell. On its own mesh of k-points, that structure's gap is zero in r²SCAN.", "Only some starts reach its moments, and DFT often gives such a metal moments that the real one lacks, so this one's may not be real."]}, "run_times": {"relaxation_and_ground_state": ["The learned potential PET-MAD, first guess at the structure, which DFT may not use (4 atoms): 13 s on 4 vCPUs (Intel Xeon).", "r²SCAN single point, 30 runs: from 5 s (4 atoms, 100 k-points, spin-polarised) to 30 s (8 atoms, 192 k-points, spin-polarised, light settings) on 4 vCPUs (Intel Xeon), summing to 6.0 min.", "r²SCAN single point (8 atoms, 1,350 k-points, spin-polarised): 20 s on 16 vCPUs (Intel Xeon).", "r²SCAN relaxation, 5 runs (4 atoms): from 10 s (196 k-points, spin-polarised, 3 steps) to 17 s (432 k-points, spin-polarised, 4 steps) on 4 vCPUs (Intel Xeon), summing to 69 s.", "r²SCAN relaxation, 4 runs: from 14 s (4 atoms, 2,420 k-points, 7 steps) to 33 s (8 atoms, 1,350 k-points, spin-polarised, 5 steps) on 16 vCPUs (Intel Xeon), summing to 86 s.", "r²SCAN single point with band energies (8 atoms, 1,350 k-points, bands at 162 k-points, spin-polarised): 8 s on 16 vCPUs (AMD EPYC).", "Together these used 60 vCPU-minutes."]}}